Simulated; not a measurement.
{"title": "A matched pair for the selective deposition of HfO₂: HfCl₄, with no inhibitor, on Ru(0001) and on HfO₂", "precursor": "HfCl₄ [hafnium tetrachloride]", "series": ["Selective deposition: each precursor, with no inhibitor, on two surfaces. The first is bare Ru(0001), and the second is amorphous HfO₂ with 6.7 OH per nm²"], "method": "Plane-wave PAW DFT, on periodic slabs. Learned potentials quenched any glass and proposed the poses and paths, and r²SCAN+rVV10 refined the lowest, so it gives the structures, bond lengths and charges. The other functionals' energies are single points on those structures, with hybrids only where the slab has a gap. A lower pose or path may exist, and only a few sorts of first reaction were searched.", "known_errors": "Such calculations failed our test of whether they predict a measured selectivity. A kinetic rule, which we fixed beforehand, turned their energies into a call of growth on one surface, on the other, or with no selectivity. It was right for 22 of 50 published cases (44%), where always saying “no selectivity” is right for 25. Of the 25 selective cases it got 6 and had 3 backwards, and it called 9 of the other 25 selective. Where all the functionals agreed it was right for 19 of 38. On 24 further cases it got 11, as does that same guess. This tests the slabs, the energies and that rule together, and says nothing of any one energy's accuracy. The simpler comparisons of rates that are given here weren't tested themselves, and neither they nor the methods' agreement should be read as a forecast of whether or where a film grows. Each surface is one small, ideal patch, which is taken to stay as it is. A rate is that of the most reactive site that was found, however scarce, so a face with few such sites can seem as reactive as one with many. Steps, grain boundaries, dirt, later reactions, the precursor's decomposition in the gas and the growth of nuclei are left out, so a ratio of first steps' rates isn't a film's selectivity. This method's transition states missed our check against measurements: r²SCAN+rVV10 put 18 of 19, mostly of small molecules on silicon and metals, lower against the gas than experiments do, and was off by 0.38 eV on average (76% of their mean size, or 3.7 decades in a rate at 250 °C), and rev-vdW-DF2 by 0.30 eV (59%). A second check judged r²SCAN+rVV10's mean errors by pass marks that we fixed beforehand. Its measurements are mostly of small molecules, and its desorptions mostly of weakly bound ones, near 200 K. The 55 free-energy barriers to desorption from metals were 22% off, mostly too high, which passes, but is no better than guessing one value for all (rev-vdW-DF2 was 30% off, mostly too low, and misses). Without Au and Ag r²SCAN+rVV10's error is 32%, which would miss. The 31 on bare oxides and graphite were 18% off, which passes (rev-vdW-DF2 was 29% off, and misses). The 20 prefactors of desorption were 1.5 decades off, mostly too high, which only just passes, but is no better than guessing one value for all. The 16 free-energy barriers to a first reaction on metals were 26% off, mostly too low, which misses (rev-vdW-DF2 was 26% off, mostly too low, and misses). The 14 free-energy barriers to a layer's decomposition on metals were 51% off, mostly too high, which misses, and is no better than guessing one value for all (rev-vdW-DF2 was 50% off, and misses). The worst was four times too high, in a perfect layer that left its fragments no free site, and 3 more layers gave no value. The 10 chances that a precursor reacts at a collision were 4.2 decades off, too high in 8, which misses, and is no better than guessing one value for all (rev-vdW-DF2 was 4.0 decades off, too high in 8, and misses). About half of those references are our estimates from the dose that saturates a face, whereas the calculation is for its best site. The 12 chances that H₂ or CH₄ reacts at a collision with a metal were 1.6 decades off, too high in 12, which passes (rev-vdW-DF2 was 1.0 decades off, too high in 10, and passes). The 43 full layers' densities were 27% off, which misses. On metals the outcome was right for 42 of 43 molecules that react on heating, and 18 of 27 that leave whole, which misses. Another 5 of its slowest cases hadn't ended. No rate was checked for a precursor of Mo, Ru or Hf, on a native oxide, or for any precursor on a layer.", "definitions": "Energies are electronic ones, in eV, with no zero-point term. A binding energy, a top and a reaction energy count from the surface and the molecule apart, and are negative where they lie lower. A reaction's top is its highest saddle, or what stands in for one, and its products may lie higher still. Its barrier is that top above the whole molecule's bound state, as it's given. No barrier was searched between that state and the gas or a path's start, so the desorption barrier is taken as the binding's size. A reaction's values are those of the site where its path was followed, and its product may lie lower at another. A table of the fastest reaction's rates takes each method's own fastest at each temperature. A star marks what is bound to the surface, and ·H a molecule or ligand that has taken up a hydrogen.", "rates": {"about": "Rates are by transition-state theory, from each named method's energies on r²SCAN+rVV10's structures, with a value for each temperature. The spread is the range of the methods' logarithms. rev-vdW-DF2 and optB88-vdW are close kin, so their agreement shows little. Gases are ideal, with their translation, rigid rotation, symmetry number and spin. Calculated vibrations are r²SCAN+rVV10's harmonic ones, of the whole molecule and of the surface's light atoms that it engages. A small imaginary one counts as real, and any under 50 cm⁻¹ is raised to that. Every site is taken to cover 0.2 nm², to match the calculated one, to ignore its neighbours and to trap each molecule that strikes it while it's empty. Desorption follows from that by detailed balance. “At once” marks a constant over kT/h, about 10¹³ s⁻¹, where this theory fails and no spread is given. A reaction's rate is how fast an unreacted site is converted for good, if that were its only reaction. A product can fall back until its by-product leaves, or until a further step uses it up, which is assumed to take a second. Only the time that a site spends unreacted is counted, so a rate can exceed that step's. The rate includes the wait for a molecule, so it can't exceed the collisions, and methods that all reach that limit may still differ on the barrier. Tunnelling, other conformers and a weakly bound molecule's free gliding are left out, so the spread isn't the whole error. These are single steps on an ideal face, and not rates of growth.", "celsius": [150, 250, 350], "pressures_Pa": {"precursor": 10}}, "surfaces": {"Ru(0001)": {"is": "bare Ru(0001)", "work_function_eV": {"r²SCAN+rVV10": 5.15}}, "HfO₂": {"is": "amorphous HfO₂ with 6.7 OH per nm²", "note": "This is one patch of 1.2 nm² of one glass, whose sites differ from each other and from other patches'.", "slab's_band_edges_from_the_vacuum_eV": {"r²SCAN+rVV10": {"highest_filled": -5.69, "lowest_empty": -1.4}, "HSE06-D3(BJ)": {"highest_filled": -6.39, "lowest_empty": -1.07}}}}, "precursor_on_the_clean_surfaces": {"Ru(0001)": {"cell": "1.01 nm², 64 atoms before the gas, 3×3 k-points and 510 eV", "whole_molecule": {"held_by": "4 bonds between its Hf and the face's Ru and 3 bonds between its Cl and the face's Ru", "shortest_distances_Å": {"its Hf to the face's Ru": 2.54, "its Cl to the face's Ru": 2.45}, "its_most_stretched_bond": "Hf–Cl, by 10%", "bader_charge_of_the_bound_molecule_e": -0.32, "binding_energy_eV": {"r²SCAN+rVV10": -2.91, "rev-vdW-DF2": -2.4, "optB88-vdW": -2.38, "spread": "0.53 eV (18%)"}, "vibrations": "calculated", "desorption": {"log10_prefactor_per_second_at_250_C": 17.1, "log10_rate_constant_per_second": {"r²SCAN+rVV10": [-16.3, -9.9, -5.6], "rev-vdW-DF2": [-10.2, -5.0, -1.4], "optB88-vdW": [-9.9, -4.7, -1.2], "spread": [6.4, 5.2, 4.4]}}}, "fastest_reaction_by_r²SCAN+rVV10_at_250_C": {"equation": "HfCl₄ → HfCl₃* + Cl*", "doubts": ["Some of these results are doubtful; see the notes after them."], "sort": "scission of its Hf–Cl bond", "lengths_at_its_top_Å": {"Hf–Cl, parting": 4.21}, "bader_charge_of_the_gas's_atoms_at_its_end_e": -0.28, "barrier_eV": {"r²SCAN+rVV10": 0.1, "rev-vdW-DF2": 0.08, "optB88-vdW": 0.13, "spread": "0.05 eV (50%)"}, "top_eV": {"r²SCAN+rVV10": -2.82, "rev-vdW-DF2": -2.32, "optB88-vdW": -2.24, "spread": "0.58 eV (21%)"}, "reaction_energy_eV": {"r²SCAN+rVV10": -2.92, "rev-vdW-DF2": -2.41, "optB88-vdW": -2.32, "spread": "0.60 eV (21%)"}, "vibrations": "calculated", "log10_prefactor_per_second_at_250_C": 12.7, "notes_on_the_results": {"doubts": ["By r²SCAN+rVV10 at 250 °C its product mostly falls back, so its rate rests on the assumed further step, and would be higher if that is quicker, as when its parts move apart on the metal or one of them desorbs.", "Its saddle is very loose, or another motion's."]}}, "log10_rate_of_the_fastest_reaction_per_site_per_second": {"r²SCAN+rVV10": [0.2, 0.2, 0.2], "rev-vdW-DF2": [0.2, 0.2, 0.2], "optB88-vdW": [-0.5, -0.4, -0.3], "spread": [0.7, 0.6, 0.5]}}, "HfO₂": {"cell": "1.19 nm², 105 atoms before the gas, 1×1 k-points and 540 eV", "whole_molecule": {"held_by": "2 bonds between its Hf and the face's O, 1 bond between its Cl and the face's Hf and 2 hydrogen bonds between its Cl and the face's H", "shortest_distances_Å": {"its Hf to the face's O": 2.13, "its Cl to the face's Hf": 2.75, "its Cl to the face's H": 2.24}, "its_most_stretched_bond": "Hf–Cl, by 9%", "bader_charge_of_the_bound_molecule_e": -0.12, "binding_energy_eV": {"r²SCAN+rVV10": -2.85, "rev-vdW-DF2": -2.36, "optB88-vdW": -2.59, "HSE06-D3(BJ)": -3.03, "ωB97M-V": -3.01, "spread": "0.67 eV (24%)"}, "vibrations": "calculated", "desorption": {"log10_prefactor_per_second_at_250_C": 17.6, "log10_rate_constant_per_second": {"r²SCAN+rVV10": [-15.0, -8.7, -4.5], "rev-vdW-DF2": [-9.2, -4.1, -0.6], "optB88-vdW": [-11.9, -6.3, -2.5], "HSE06-D3(BJ)": [-17.2, -10.5, -6.0], "ωB97M-V": [-16.9, -10.3, -5.9], "spread": [8.0, 6.4, 5.4]}}}, "fastest_reaction_by_r²SCAN+rVV10_at_250_C": {"equation": "O–H* + HfCl₄ → O–HfCl₃* + HCl", "sort": "exchange of its Cl with the face's O–H", "lengths_at_its_top_Å": {"O–H, parting": 1.39, "H–Cl, forming": 1.43, "Hf–O, forming": 1.88}, "barrier_eV": {"r²SCAN+rVV10": 1.2, "rev-vdW-DF2": 1.05, "optB88-vdW": 1.1, "HSE06-D3(BJ)": 1.26, "ωB97M-V": 1.41, "spread": "0.36 eV (30%)"}, "top_eV": {"r²SCAN+rVV10": -1.64, "rev-vdW-DF2": -1.31, "optB88-vdW": -1.49, "HSE06-D3(BJ)": -1.77, "ωB97M-V": -1.6, "spread": "0.46 eV (28%)"}, "reaction_energy_with_the_by_product_in_the_gas_eV": {"r²SCAN+rVV10": -1.53, "rev-vdW-DF2": -1.23, "optB88-vdW": -1.38, "HSE06-D3(BJ)": -1.68, "ωB97M-V": -1.65, "spread": "0.45 eV (29%)"}, "desorption_barrier_of_the_by_product_eV": {"r²SCAN+rVV10": 0.39, "rev-vdW-DF2": 0.37, "optB88-vdW": 0.41, "HSE06-D3(BJ)": 0.42, "ωB97M-V": 0.34, "spread": "0.08 eV (21%)"}, "vibrations": "calculated", "log10_prefactor_per_second_at_250_C": 12.5}, "log10_rate_of_the_fastest_reaction_per_site_per_second": {"r²SCAN+rVV10": [-0.6, 1.9, 3.5], "rev-vdW-DF2": [1.3, 3.3, 4.0], "optB88-vdW": [0.7, 2.9, 3.9], "HSE06-D3(BJ)": [-1.3, 1.3, 3.1], "ωB97M-V": [-1.5, 0.0, 2.0], "spread": [2.8, 3.3, 2.0]}, "other_reactions": [{"equation": "HfCl₄ → HfCl₃* + Cl*", "r²SCAN+rVV10": {"top_eV": -2.27, "reaction_energy_eV": -2.65}, "notes_on_the_results": {"doubts": ["At 250 °C its product mostly falls back."]}}]}}, "comparison": {"about": "These are calculated steps on ideal slabs, and no forecast of whether or where a film grows, even where the methods agree. A rule that we built on such steps called 22 of 50 published cases of selective deposition rightly (44%), where always saying “no selectivity” gets 25. What follows comes from the same states as the rates above. The precursor's uptake is how often an empty site gains it for at least a second. Where the bound molecule stays that long, every collision is assumed to count, less any that a calculated saddle before that state turns back. Otherwise it's the collisions times the chance of its likeliest reaction that leaves its central atom there. It has a range where a product can fall back or carry that atom off, or where the whole molecule, if it ignored its neighbours, would fill most sites but leaves within a second, as the further step that uses that state up takes a second or no time. Where r²SCAN+rVV10 has a by-product leave within that second, its calculated exit is the further step, and gives no range.", "log10_of_the_precursor's_uptake_on_Ru(0001)_over_that_on_HfO₂": {"r²SCAN+rVV10": [0.0, 0.0, 0.0], "rev-vdW-DF2": [0.0, 0.0, 0.0], "optB88-vdW": [0.0, 0.0, 0.0], "spread": [0.0, 0.0, 0.0]}, "at_250_C": "By r²SCAN+rVV10, on Ru(0001) the precursor binds by 2.9 eV and stays, and is assumed to be taken up at every collision, which is an upper limit, as any barrier on its way in is left out. On HfO₂ the precursor binds by 2.8 eV and stays, and is assumed to be taken up at every collision, which is an upper limit, as any barrier on its way in is left out. Its calculated uptake is within tenfold on the two by all 3 methods. It's over 1 s⁻¹ on both by all 3 methods."}}